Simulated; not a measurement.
{"formula": "Zn2P2S6", "space_group": "C2/m", "property": "point defect", "of": {"defect": "Br on S's site", "site": ["S", "8j", 0.2474, 0.3345, 0.2474]}, "method": {"name": "HSE06 supercell at one k-point, with the atoms held where r²SCAN+rVV10 left them after a search in PBEsol, and corrected for its size", "program": "VASP 6.6.1, with our DFT code for the band gap and the permittivities, and pydefect 0.10.1 for the correction"}, "notes": ["Charges from +1 to −1 were calculated, in a supercell of 50 atoms whose images lie 10.2 Å apart. There, at one mean-value k-point, away from Γ, VASP relaxed eleven defect structures with PBEsol, and then, with r²SCAN+rVV10, the best at each charge that the defect held. A relaxation stops, often at its first step in the second functional, once it is predicted to gain under 4 meV more in the first or 8 meV in the second, and that gain is counted. One that runs out of steps may have up to 50 meV left. The size correction (after Kumagai and Oba) uses a static permittivity of 5.0 to 18.0 by axis. Of two sites it is on the one that is lowest at a charge of +1, by 0.03 eV in PBEsol. Its other charges were started only there, and on another site its levels may differ.", "Only the nearest neighbours are listed, so longer bonds may be left out.", "The remaining notes are on the crystal's structure and ground state.", "The gap in r²SCAN+rVV10 is typically 20 to 30% too narrow, by our tests."], "caution": "Some of these results are doubtful; see the notes after them.", "values": {"host_band_gap_eV": 3.18, "stable_charges": [1, -1], "transition_levels": [{"charges": "+1/-1", "above_valence_band_eV": 1.8, "below_conduction_band_eV": 1.38}]}, "structure": {"cell": {"a": 5.946, "b": 10.297, "c": 6.758, "beta": 106.93}, "sites": [["Zn", "4g", 0, 0.1674, 0], ["P", "4i", 0.4434, 0, 0.8303], ["S", "4i", 0.2505, 0, 0.2462], ["S", "8j", 0.2474, 0.3345, 0.2474]], "relaxed_in": "r²SCAN+rVV10", "starting_structure": "a calculated one from the Materials Project"}, "ground_state": {"method": "r²SCAN+rVV10", "program": "our DFT code", "energy_above_hull_meV_per_atom": 0, "magnetic_order": "none"}, "notes_on_the_results": {"notes": ["VASP then ran HSE06 on three of the defect's structures and on the perfect cell, with the atoms held. Those are the states that were stable in r²SCAN or might become so, and the hybrid hasn't tested any other charge. The valence-band top is the perfect cell's highest level, moved by r²SCAN's step from its k-point to the true top, and the gap of 3.2 eV is HSE06's by our DFT code.", "As the Fermi level rises through the gap, the defect's charge goes from +1 to −1. (+1/−1) lies 1.80 eV above the valence-band top and 1.38 eV below the conduction-band bottom. It takes more than one electron at once (negative U), and there the charge 0 lies 0.18 eV higher.", "Counting from the valence-band top, the study from r²SCAN+rVV10's energies, in the same gap, has (+1/−1) at 1.79 eV.", "At a charge of +1, it has 1 P at 2.22 Å, where S had 1 P at 2.03 Å, and lies 0.4 Å off the site. At a charge of −1, it has 2 Zn at 2.51 to 2.56 Å and 1 P at 2.88 Å, where S had 1 P at 2.03 Å and 2 Zn at 2.55 Å, and lies 0.7 Å off the site.", "At a charge of −1 at least one starting structure didn't settle, or rearranged the whole cell, and is left out.", "HSE06 often makes so wide a gap too narrow, by a few tenths of an eV or, in the widest, by over 2 eV, so levels may lie further from one edge or both than is given, and one just inside the true gap may be missed."], "on_the_method": {"known_error": "Twenty donors' levels were 0.13 eV from measured ones on average, but the eight deeper than 0.1 eV were 0.3 off and the worst 1.2."}}, "run_times": {"this_property": ["Our DFT code, r²SCAN single point, 2 runs (10 atoms): 4 s (48 k-points) and 12 s (192 k-points) on 4 vCPUs.", "Our DFT code, r²SCAN single point with band energies, 3 runs (10 atoms, 48 k-points): from 10 s (bands at 54 k-points) to 14 s (bands at 119 k-points) on 4 vCPUs, summing to 37 s.", "Our DFT code, HSE06 single point with band energies (10 atoms, 48 k-points, bands at 6 k-points): 75 s on 16 vCPUs (AMD EPYC).", "Our DFT code, r²SCAN single point with band energies (10 atoms, 100 k-points, bands at 4 k-points): 10 s on 4 vCPUs (AMD EPYC).", "Our DFT code, r²SCAN DFPT Γ-point phonons, permittivity and Born charges with their ground state (10 atoms, 84 k-points, further k-points of its own for the field's response): 5 s on one H100 GPU.", "pydefect, finite-size charge corrections, 12 runs: 2 to 4 s each on 4 vCPUs (AMD EPYC), summing to 32 s.", "Its runs, timed or not, include those on the perfect crystal, and the semilocal search for the defect's structures."]}}